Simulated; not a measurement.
{"formula": "Y5MgS6", "space_group": "C2/m", "property": "Bader charges", "method": {"name": "r²SCAN, with Bader's analysis of the density", "program": "our DFT code", "known_error": "In our tests on over 100 crystals, our DFT code's and VASP's mean charges of an element differed by 0.01 e in the median, and by about 0.3 e at most, in perchlorates, where our DFT code's match a calculation with all the electrons."}, "notes": ["A Bader charge is not an oxidation state: in a salt it's usually smaller, and in an alloy it also counts how the atoms share the space.", "Our own script averages the atoms' charges, and gives any maximum of the density on a bond between two like atoms of a non-metal or metalloid to those atoms.", "Electrons between the atoms, as in an electride, count as an atom's unless the density has a maximum there."], "values": {"mean_charges_e": {"Y": 1.72, "Mg": 1.72, "S": -1.72}, "mean_basin_volumes_Å3": {"Y": 15.4, "Mg": 5.7, "S": 27.5}}, "structure": {"cell": {"a": 6.71, "b": 11.675, "c": 6.699, "beta": 109.59}, "sites": [["Y", "2a", 0, 0, 0], ["Y", "4g", 0, 0.3304, 0], ["Y", "4h", 0, 0.1669, 0.5], ["Mg", "2d", 0, 0.5, 0.5], ["S", "4i", 0.2632, 0, 0.741], ["S", "8j", 0.2398, 0.3405, 0.7414]], "relaxed_in": "r²SCAN", "starting_structure": "a calculated one from the Alexandria database"}, "ground_state": {"method": "r²SCAN", "program": "our DFT code", "energy_above_hull_meV_per_atom": 47, "magnetic_order": "none"}, "run_times": {"this_property": ["Our DFT code, r²SCAN single point with Bader charges (12 atoms, 360 k-points): 12 s on 16 vCPUs (AMD EPYC)."]}}